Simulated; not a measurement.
{"formula": "Na2Mn2(C2O4)(SO3)2·2H2O", "space_group": "C2/c", "property": "band gap", "method": {"name": "HSE06, without phonons or spin–orbit coupling", "program": "dft", "known_error": "In our tests on eight chalcogenides of divalent manganese, HSE06 missed the measured gap by 0.3 eV on average, and was about 1 eV too narrow in the one oxide."}, "notes": ["Whether the gap is direct is judged in the zone of the magnetic cell, which is twice as large as the crystal's primitive cell and folds its bands.", "Excitations within a partly filled d shell can absorb light far below this gap.", "The remaining notes are on the crystal's structure and ground state.", "r²SCAN+U+rVV10 can choose the wrong magnetic order, or give one to a crystal that really has none."], "values": {"band_gap_eV": 3.71, "gap_type": "indirect, but nearly direct", "least_direct_gap_eV": 3.73, "sizes_of_the_largest_moments_within_atomic_spheres_μB": {"Mn": 4.26}}, "structure": {"cell": {"a": 17.078, "b": 6.262, "c": 11.387, "beta": 114.94}, "sites": [["Na", "8f", 0.0882, 0.178, 0.0984], ["Mn", "8f", 0.1852, 0.3951, 0.8632], ["H", "8f", 0.0758, 0.2384, 0.528], ["H", "8f", 0.0943, 0.163, 0.4132], ["C", "8f", 0.0007, 0.3653, 0.8186], ["S", "8f", 0.2417, 0.1295, 0.3588], ["O", "8f", 0.0574, 0.1339, 0.4579], ["O", "8f", 0.0714, 0.3622, 0.676], ["O", "8f", 0.0732, 0.3647, 0.9131], ["O", "8f", 0.159, 0.2588, 0.3328], ["O", "8f", 0.227, 0.9482, 0.7237], ["O", "8f", 0.2309, 0.074, 0.9286]], "relaxed_in": "r²SCAN+U+rVV10 (U = 1.7 eV on Mn)", "starting_structure": "a measured one from the Crystallography Open Database"}, "ground_state": {"method": "r²SCAN+U+rVV10", "program": "dft", "energy_above_hull_meV_per_atom": 94, "band_gap_eV": 2.53, "magnetic_order": "antiferromagnetic"}, "run_times": {"this_property": ["HSE06 single point with band energies (96 atoms, 4 k-points, bands at 8 k-points, spin-polarised): 3.4 min on 32 vCPUs (AMD EPYC)."]}}